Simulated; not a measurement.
{"formula": "Ca8N4Se", "space_group": "F-43m", "property": "band gap under pressure", "method": {"name": "r²SCAN, from cells of slightly less and more volume with the shape and atoms relaxed, at 0 K", "program": "dft", "known_error": "In our tests of r²SCAN on nine mostly stiff crystals without moments, the gap's dE/d ln V was on average 1.0 eV from the measured one and its dE/dP 7 meV per GPa, though a soft crystal's error per GPa can be many times that."}, "caution": "Some of these results are doubtful; see the notes after them.", "values": {"gap_slope_with_pressure_meV_per_GPa": 6.7, "gap_slope_with_log_volume_eV": -0.35, "least_direct_gap_slope_with_log_volume_eV": -0.35, "hydrostatic_bulk_modulus_GPa": 53.0}, "structure": {"cell": {"a": 10.618}, "sites": [["Ca", "16e", 0.1467, 0.1467, 0.1467], ["Ca", "16e", 0.6078, 0.6078, 0.6078], ["N", "16e", 0.3759, 0.3759, 0.3759], ["Se", "4a", 0, 0, 0]], "relaxed_in": "r²SCAN", "starting_structure": "a calculated one from the Alexandria database"}, "ground_state": {"method": "r²SCAN", "program": "dft", "energy_above_hull_meV_per_atom": 82, "band_gap_eV": 0.98, "magnetic_order": "none"}, "notes_on_the_results": {"notes": ["With 2% less and more volume (steps of 0.02 in ln V), and the shape and atoms relaxed, the pressure changes by +1.10 and −1.02 GPa, which is a bulk modulus of 53.0 GPa.", "The r²SCAN gap changes by +7 meV when squeezed and by −8 meV when stretched, so dE/d ln V is −0.35 eV and dE/dP is 6.7 meV per GPa.", "The gap stays direct, so the least direct gap has nearly the same slope.", "A slope of under 1 eV in the volume is within the method's error, so even its sign is unsure.", "The remaining notes are on the crystal's structure and ground state.", "At its size, the gap in r²SCAN is typically 20 to 40% too narrow, by our tests, and can be under half the real one."]}, "run_times": {"this_property": ["r²SCAN relaxation in a fixed cell, 3 runs (13 atoms, 5×5×5 k-mesh): from 15 s (1 step) to 22 s (4 steps) on 4 vCPUs (AMD EPYC), summing to 59 s.", "r²SCAN single point with band energies, 3 runs (13 atoms, 3×3×3 k-mesh, bands at 10 k-points): 9 to 12 s each on 4 vCPUs (AMD EPYC), summing to 30 s.", "Together these used 5.9 vCPU-minutes."]}}